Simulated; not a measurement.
{"formula": "Y5SiSe5", "space_group": "C2/m", "property": "optical response and colour of a metal", "method": {"name": "r²SCAN+rVV10", "program": "dft", "known_error": "In our tests on 21 metals, its reflectance near 633 nm missed the measured one by 4 percentage points in the median, but by 19 to 28 in copper, TiN and AuAl₂, and in an earlier test by 38 in VN."}, "notes": ["The spectrum is that of independent particles, without local fields or spin–orbit coupling. The free electrons' damping isn't calculated, but taken as 0.1 eV. The transitions between bands are smeared by 0.1 eV, and their lifetimes, which would smooth peaks and dips, are left out.", "A reflectance is a flat surface's at normal incidence, and the colour is that of its mirror reflection in daylight. They and ε are means over polarisations. The film is free-standing and has that mean ε, and the sunlight is AM1.5G. The sphere is far smaller than the wavelength, and a value for a range is a mean over photon energy. The dip is the lowest clear local minimum from 390 to 750 nm, and its place is only rough.", "The lowest plasmon is taken as the first energy at which ε₁ rises through zero with an ε₂ under 2, or under 5 if that zero is sharp. The strongest peak of energy loss can lie far higher."], "structure": {"cell": {"a": 12.918, "b": 5.738, "c": 8.125, "beta": 108.43}, "sites": [["Y", "2a", 0, 0, 0], ["Y", "4i", 0.338, 0, 0.6701], ["Y", "4i", 0.3412, 0, 0.1703], ["Si", "2b", 0, 0.5, 0], ["Se", "2d", 0, 0.5, 0.5], ["Se", "4i", 0.1706, 0, 0.3345], ["Se", "4i", 0.1697, 0, 0.8357]], "relaxed_in": "r²SCAN+rVV10", "starting_structure": "a calculated one from the Alexandria database"}, "values": {"unscreened_plasma_energy_of_free_electrons_eV": 2.9, "least_unscreened_plasma_energy_over_polarisations_eV": 2.57, "polarisation_of_plasmon_and_onset": "in the direction in which the crystal conducts best", "lowest_plasmon_eV": 1.08, "interband_onset_eV": null, "width_of_clear_window_above_plasmon_eV": 0.26, "reflectance_percent": {"450 nm": 24, "550 nm": 22, "633 nm": 28, "650 nm": 28}, "permittivity_at_633_nm": {"ε1": 4.9, "ε2": 5.9}, "dip_in_reflectance": {"wavelength_nm": 530, "reflectance_percent": 22}, "interband_ε2": {"0.5 eV": 2.1, "0.75 eV": 0.76, "1 eV": 2.6, "1.25 eV": 1.9, "1.5 eV": 3.1, "2 eV": 5.4, "3 eV": 4.4, "5 eV": 6.7}, "colour_CIELAB": {"L*": 55, "a*": 6, "b*": -2, "C*": 6}, "sunlight_absorbed_by_an_opaque_piece_percent": 70, "daylight_through_a_10_nm_film_percent": 63, "width_of_hyperbolic_range_eV": 0.18, "absorption_of_a_small_sphere_in_water_um2_per_um3": {"400 to 700 nm": 9.9, "700 to 1350 nm": 7.6}, "mean_interband_ε2_from_800_to_2500_nm": 1.9}, "ground_state": {"method": "r²SCAN+rVV10", "program": "dft", "energy_above_hull_meV_per_atom": 0, "magnetic_order": "none"}, "notes_on_the_results": {"notes": ["The free electrons' plasma energy is 2.90 eV (3.2 along b, 2.9 at 53° from c and 2.6 at 35° from a). The plasmon is given for light polarised in the direction in which the crystal conducts best. With the transitions between bands, the lowest plasmon lies at 1.08 eV, where that polarisation's ε₁ rises through zero and ε₂, with the free electrons' part, is 1.1.", "Up to 8 eV, the mean ε₂ of the transitions between bands has local peaks of 6.3 at 1.9 eV, 7.9 at 4.1 eV and 7.8 at 5.4 eV. For light polarised in the direction in which the crystal conducts best, the ε₂ of the transitions between bands is already over 1 at 0.3 eV, the lowest energy that is looked at, so no onset is given. But it falls under 1 higher up. Counting only energies below 5 eV, it stays there longest from 0.66 eV, and that stretch ends at 1.34 eV. It stays under 1 from the plasmon up to 1.34 eV, which is a clear window of 0.26 eV.", "At 633 nm, by axis, ε is 3.0 + 8.2i at 3° from c, 4.4 + 4.1i along b and 7.4 + 5.6i nearly perpendicular to the bc plane. Depending on the polarisation, the reflectance runs from 21 to 33%, a contrast of 12 points.", "Between 0.5 and 5 eV, a small sphere of it in water absorbs with its most prominent peak at 0.94 eV, where its cross-section for each volume is 30 μm² per μm³ and ε is −3.4 + 1.6i for the polarisation that absorbs most. The sphere's plasmon needs ε₁ near −3.5 and a small ε₂.", "From 0.79 eV to 0.97 eV the crystal is hyperbolic: ε₁ is negative for one polarisation and positive for another, and in both larger in size than ε₂. The loss matters least at 0.84 eV, where ε is −6.8 + 2.2i along b and 4.7 + 3.1i at 35° from c. Its lower end is set by the positive ε₁, and just beyond it ε is 2.2 + 2.5i at 35° from a. Its upper end is set by the positive ε₁, and just beyond it ε is 6.7 + 7.0i at 33° from c."]}, "run_times": {"this_property": ["r²SCAN+rVV10 single point with independent-particle optics (11 atoms, 240 k-points, 104 empty bands, k·p interpolation between the k-points): 18 min on 16 vCPUs (AMD EPYC)."]}}